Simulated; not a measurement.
{"formula": "Cs2CuSbCl6", "space_group": "Fm-3m", "property": "electric field gradients and quadrupole couplings", "method": {"name": "r²SCAN+rVV10", "program": "dft", "known_error": "In our tests on 74 crystals, 83 quadrupole couplings of various elements lay typically 10% from the measured ones, and within 25% four times in five, though small ones can be far off."}, "notes": ["The gradients are for atoms at rest. Vzz is the tensor's principal value of largest size. A coupling is the size of eQVzz/h, for the isotope's tabulated quadrupole moment Q (Stone, IAEA, INDC(NDS)-0833, 2021).", "Spin–orbit coupling is left out, which can move the gradients at and beside Sb. In our tests it moved some heavy elements' by next to nothing, and Bi's in Bi₂Se₃ by over half.", "The remaining notes are on the crystal's structure and ground state.", "r²SCAN binds monovalent Cu in halides too weakly against divalent Cu and the metal, by 0.3 to 0.5 eV for each Cu atom in our tests against measurement. So it makes the real CuCl, CuBr and CuI unstable, and halides with less Cu too stable.", "r²SCAN+rVV10 puts Cu's and Ag's filled d levels too high, so such a compound's gap is typically 1 to 2 eV too narrow, and can close."], "structure": {"cell": {"a": 10.313}, "sites": [["Cs", "8c", 0.25, 0.25, 0.25], ["Cu", "4a", 0, 0, 0], ["Sb", "4b", 0.5, 0.5, 0.5], ["Cl", "24e", 0.2415, 0, 0]], "relaxed_in": "r²SCAN+rVV10", "starting_structure": "a calculated one from the Open Quantum Materials Database"}, "values": {"sites": {"Cs": {"Vzz_1e21_V_per_m2": 0.0}, "Cu": {"Vzz_1e21_V_per_m2": 0.0}, "Sb": {"Vzz_1e21_V_per_m2": 0.0}, "Cl": {"Vzz_1e21_V_per_m2": 14.2, "asymmetry": 0.0, "Vzz_axis": "along ⟨100⟩ (along its bonds to Cu and Sb)", "isotope": "35Cl", "quadrupole_coupling_size_MHz": 28.0, "highest_NQR_line_MHz": 14.0}}}, "ground_state": {"method": "r²SCAN+rVV10", "program": "dft", "energy_above_hull_meV_per_atom": 17, "magnetic_order": "none"}, "notes_on_the_results": {"notes": ["Among the atoms of Cl, Vzz lies along 3 different directions.", "By Löwdin's projections, Cl's p orbital along the axis of Vzz holds 1.68 electrons, and the two across it 1.88 each on average. These counts move charge from anions to cations, so they compare only between sites with like neighbours, and to about 0.03 electron. In our tests such counts followed large changes of a gradient, but not always those of about 10%."]}, "run_times": {"this_property": ["r²SCAN+rVV10 single point with electric field gradients (10 atoms, 5×5×5 k-mesh): 15 s on 4 vCPUs (Intel Xeon).", "r²SCAN+rVV10 single point (10 atoms, 5×5×5 k-mesh): 13 s on 4 vCPUs (Intel Xeon).", "Together these used 1.9 vCPU-minutes."]}}